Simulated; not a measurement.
{"formula": "HfNbRu2", "space_group": "Fm-3m", "property": "magnetic moments under pressure", "method": {"name": "r²SCAN, from cells of slightly less and more volume with the shape and atoms relaxed, at 0 K", "program": "dft", "known_error": "In our tests of r²SCAN on three strongly magnetic metals, the net moment's fall with pressure was within 12% of the measured one in two of them, but three times too small in YFe₂, and in 29 crystals whose d ln m/d ln V was 1 or more, another meta-GGA found no magnetic order in half, and typically differed by a factor of two in the rest."}, "notes": ["The values leave out spin–orbit coupling."], "caution": "Some of these results are doubtful; see the notes after them.", "values": {"log_moment_slope_with_log_volume": null, "hydrostatic_bulk_modulus_GPa": 220}, "structure": {"cell": {"a": 6.387}, "sites": [["Hf", "4a", 0, 0, 0], ["Nb", "4b", 0.5, 0.5, 0.5], ["Ru", "8c", 0.25, 0.25, 0.25]], "relaxed_in": "r²SCAN", "starting_structure": "a calculated one from the Materials Project"}, "ground_state": {"method": "r²SCAN", "program": "dft", "energy_above_hull_meV_per_atom": 62, "magnetic_order": "ferromagnetic", "kind_of_order_is_decided_in_this_method": false}, "notes_on_the_results": {"notes": ["With 2% less and more volume (steps of 0.02 in ln V), and the shape and atoms relaxed, in the same magnetic order, the pressure changes by +4.54 and −4.25 GPa, which is a bulk modulus of 220 GPa.", "The moments are lost when squeezed, so no slope is given. From the squeezed cell to the stretched one, the integral of the spin density's size is 0.019, 0.110 and 0.139 μB per atom.", "Its elastic constants didn't settle whether the structure is mechanically stable, and these results are for it with its symmetry kept.", "The remaining notes are on the crystal's structure and ground state.", "The magnetic order is undecided, since the lowest states are too close to rank with confidence. DFT often gives a metal weak moments that the real one lacks, so this one's may not be real."]}, "run_times": {"this_property": ["r²SCAN relaxation in a fixed cell, 4 runs (4 atoms, 15×15×15 k-mesh, spin-polarised, 1 step): 6 to 10 s each on 16 vCPUs, summing to 34 s."]}}